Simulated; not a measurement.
{"formula": "YAgO2", "space_group": "Pnma", "property": "Bader charges", "method": {"name": "r²SCAN, with Bader's analysis of the density", "program": "our DFT code", "known_error": "In our tests on over 100 crystals, our DFT code's and VASP's mean charges of an element differed by 0.01 e in the median, and by about 0.3 e at most, in perchlorates, where our DFT code's match a calculation with all the electrons."}, "notes": ["A Bader charge is not an oxidation state: in a salt it's usually smaller, and in an alloy it also counts how the atoms share the space.", "Our own script averages the atoms' charges, and gives any maximum of the density on a bond between two like atoms of a non-metal or metalloid to those atoms.", "The remaining notes are on the crystal's structure and ground state.", "r²SCAN puts Cu's and Ag's filled d levels too high, so such a compound's gap is typically 0.8 to 1.5 eV too narrow, and can close."], "caution": "The crystal's structure or ground state is in some doubt; see the notes after the results.", "values": {"mean_charges_e": {"Ag": 0.47, "Y": 2.22, "O": -1.34}, "mean_basin_volumes_Å3": {"Ag": 18.6, "Y": 12.6, "O": 13.8}}, "structure": {"cell": {"a": 11.474, "b": 3.489, "c": 5.882}, "sites": [["Ag", "4c", 0.096, 0.25, 0.0034], ["Y", "4c", 0.3615, 0.25, 0.0006], ["O", "4c", 0.0437, 0.25, 0.6627], ["O", "4c", 0.214, 0.25, 0.2825]], "relaxed_in": "r²SCAN", "starting_structure": "a calculated one from the Open Quantum Materials Database"}, "ground_state": {"method": "r²SCAN", "program": "our DFT code", "energy_above_hull_meV_per_atom": 57, "magnetic_order": "none"}, "notes_on_the_results": {"notes": ["The remaining notes are on the crystal's structure and ground state.", "The crystal's relaxation began in space group P2_12_12_1 with 16 atoms in the primitive cell, and ended within 0.03 Å of the higher symmetry of space group Pnma.", "The crystal lies 57 meV per atom above another structure of this formula, one from the Materials Project in space group P6_3/mmc."]}, "run_times": {"this_property": ["Our DFT code, r²SCAN single point with Bader charges (16 atoms, 160 k-points): 28 s on 4 vCPUs (AMD EPYC)."]}}